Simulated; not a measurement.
{"formula": "Fr2NaNiF6", "space_group": "I4/mmm", "property": "refractive index and optical absorption", "method": {"name": "r²SCAN+U by independent particles, moved to HSE06's gap, without excitons, local fields, phonons or spin–orbit coupling", "program": "dft", "known_error": "We have no test on magnets, and in our tests on 54 other crystals with direct gaps over 1.2 eV, it missed the refractive index measured below the gap by 3% on average."}, "notes": ["Spin–orbit coupling, which is left out, narrows the band gap by an estimated 0.11 eV, and may move the onsets by as much.", "The onsets share the error of HSE06's gap. In our tests on 44 magnetic insulators of 3d metals, HSE06 missed the measured gap, mostly an edge of absorption, by 0.7 eV on average, and was usually too wide.", "Coordinates of k are in the reciprocal axes of the conventional cell.", "The remaining notes are on the crystal's structure and ground state.", "Nearly all the compounds of Fr from which the hull is built are copies of like elements' compounds, so a missing competing phase is likelier than usual.", "In our tests on five chlorides and bromides, the gap in r²SCAN with a U was up to 1.5 eV too narrow. We have tested no fluoride, whose gap may be several eV too narrow.", "With spin–orbit coupling a gap in r²SCAN+U is usually too narrow, so it needn't be nearer the real one than the gap without.", "r²SCAN+U can choose the wrong magnetic order, or give one to a crystal that really has none.", "With a U, an order of the d orbitals can distort a crystal far more than it really does."], "caution": "Some of these results are doubtful; see the notes after them.", "structure": {"cell": {"a": 6.263, "c": 8.736}, "sites": [["Fr", "4d", 0, 0.5, 0.25], ["Na", "2a", 0, 0, 0], ["Ni", "2b", 0, 0, 0.5], ["F", "4e", 0, 0, 0.2647], ["F", "8h", 0.2929, 0.2929, 0]], "relaxed_in": "r²SCAN+U (U = 2.4 eV on Ni)", "starting_structure": "a guess, made by putting other elements into another crystal's structure, with its cell estimated from like compounds, by learned potentials and a fit to DFT's volumes"}, "values": {"refractive_index_at_long_wavelengths": 1.6, "electronic_permittivity": 2.57, "refractive_index_at_589_nm": 1.63, "refractive_index_at_589_nm_by_polarisation": {"across c": 1.65, "along c": 1.58}, "birefringence_at_long_wavelengths": 0.063, "birefringence_at_589_nm": 0.071, "abbe_number": 36, "onset_of_direct_absorption_at_1_per_μm_eV": 3.2, "onset_above_band_gap_eV": 0.07, "onset_of_direct_absorption_at_10_per_μm_eV": 5.78, "direct_absorption_at_589_nm_per_μm": 0, "efficiency_of_an_ideal_solar_cell_0.5_μm_thick_by_direct_absorption_percent": 1.4}, "ground_state": {"method": "r²SCAN+U", "program": "dft", "energy_above_hull_meV_per_atom": 21, "magnetic_order": "ferromagnetic", "kind_of_order_is_decided_in_this_method": false}, "notes_on_the_results": {"notes": ["Every transition is moved up by 1.86 eV, which makes the least direct gap 3.20 eV, as in HSE06. The band gap in HSE06 is 3.13 eV, and without phonons nothing is absorbed between the two.", "The transition across r²SCAN+U's least direct gap, at the zone-boundary point k = (0.5, 0.5, 0.5), is weak: its Kane energy 2|p|²/m is 0.03 eV, as a mean over polarisations (0.00 across c and 0.10 along c). No transition at that point up to 3.0 eV higher has a mean Kane energy of 1 eV.", "The polarisations' onsets lie close together: their spread, from where one reaches 1 per μm to where all do, is 0.05 eV.", "Up to 10 eV, the mean ε₂, smoothed by 0.1 eV, has 5 peaks, of which the lowest in energy and the most prominent are 0.40 at 5.1 eV, 2.3 at 6.4 eV, 0.49 at 7.3 eV and 1.8 at 8.1 eV.", "Sunlight (AM1.5G) offers 1.2 mA/cm² above the band gap of 3.13 eV, of which a film 500 nm thick on a mirror, with no reflection at its front, absorbs 0.6 by direct transitions. With only the radiative loss of a perfect absorber with that gap, a film's efficiency would be 1.4%. That is as uncertain as the absorption near the edge.", "The shift exceeds the gap that it corrects, so the strength of the absorption near the edge is uncertain. Where that absorption is strong, the index is uncertain too, even at long wavelengths. In a magnet one shift for all transitions is crude, and those within an ion's own shell, which colour many such crystals, are missing.", "The remaining notes are on the crystal's structure and ground state.", "The crystal's relaxation began in space group Fm-3m with 10 atoms in the primitive cell, and didn't keep that symmetry.", "The magnetic order is undecided, since the lowest states are too close to rank with confidence.", "The gap depends on the order: in r²SCAN+U and on the same k-points, another state, with opposed spins and no net moment, has a gap that is 0.08 eV wider."]}, "run_times": {"this_property": ["HSE06 single point with band energies (10 atoms, 75 k-points, bands at 4 k-points, spin-polarised): 41 s on 16 vCPUs (Intel Xeon).", "r²SCAN+U single point with independent-particle optics, 2 runs (10 atoms, 6×6×6 k-mesh, spin-polarised): 63 s (1 k-point for the optics, 20 empty bands) and 7.2 min (40 empty bands, k·p interpolation between the k-points) on 4 vCPUs (Intel Xeon).", "Together these used 44 vCPU-minutes."]}}